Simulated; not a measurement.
{"formula": "Ba4AlNbO8", "space_group": "P2_1/c", "property": "spin–orbit splittings at the band edges", "method": {"name": "r²SCAN with spin–orbit coupling", "program": "dft", "known_error": "In our tests on 11 semiconductors with no atom heavier than tellurium, r²SCAN's split-off energies were typically 5% under the measured ones (in Carrier and Wei, arXiv:cond-mat/0403409), while its gaps are usually too narrow, and its spin splittings have had only one test against measurement (Sakano et al., arXiv:1205.3005)."}, "notes": ["The bands, and so the gap, were made self-consistent with spin–orbit coupling, with no atom moved.", "The crystal has an inversion, which with time reversal keeps every level twofold, so no band's spins are split.", "Coordinates of k are in the reciprocal axes of the conventional cell.", "The remaining notes are on the crystal's structure and ground state.", "In a wide-gap oxide of Ti, V, Nb, Ta, Mo or W, the gap in r²SCAN is typically 0 to 15% below the measured edge of absorption, by our tests."], "structure": {"cell": {"a": 7.49, "b": 6.034, "c": 20.695, "beta": 98.15}, "sites": [["Ba", "4e", 0.0146, 0.2458, 0.3636], ["Ba", "4e", 0.2074, 0.2244, 0.0462], ["Ba", "4e", 0.3541, 0.7256, 0.2883], ["Ba", "4e", 0.4665, 0.7405, 0.0946], ["Al", "4e", 0.2296, 0.7201, 0.9392], ["Nb", "4e", 0.1556, 0.2404, 0.2111], ["O", "4e", 0.0021, 0.5068, 0.2491], ["O", "4e", 0.0523, 0.7381, 0.3707], ["O", "4e", 0.1536, 0.6952, 0.5128], ["O", "4e", 0.2633, 0.0679, 0.4449], ["O", "4e", 0.2772, 0.0287, 0.6687], ["O", "4e", 0.2833, 0.0105, 0.175], ["O", "4e", 0.3136, 0.2412, 0.7917], ["O", "4e", 0.4241, 0.6487, 0.4196]], "relaxed_in": "r²SCAN", "starting_structure": "a guess, made by putting other elements into another crystal's structure, and relaxing or resizing it with learned potentials"}, "values": {"r²SCAN_gap_without_the_coupling_eV": 3.49, "r²SCAN_gap_with_the_coupling_eV": 3.48, "valence_top_at": "near k = (0, 0.04, 0)", "conduction_bottom_at": "zone-boundary point k = (0.5, 0, 0)", "valence_spin_splitting_meV": 0, "valence_spin_splitting_coefficient_α_eV_Å": 0, "conduction_spin_splitting_meV": 0, "conduction_spin_splitting_coefficient_α_eV_Å": 0}, "ground_state": {"method": "r²SCAN", "program": "dft", "energy_above_hull_meV_per_atom": 0, "magnetic_order": "none"}, "notes_on_the_results": {"notes": ["Without the coupling, neither edge is a threefold level that lies clear of the other bands, so no split-off energy is given."]}, "run_times": {"this_property": ["r²SCAN+SOC single point with band energies (56 atoms, 12 k-points, with a search for the band edges over many further k-points): 75 s on 16 vCPUs (AMD EPYC)."]}}